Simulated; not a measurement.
{"formula": "Rh5IrPd2", "space_group": "I4/mmm", "property": "electric field gradients and quadrupole couplings", "method": {"name": "r²SCAN", "program": "our DFT code", "known_error": "These runs use's own PAW data, which differ from the ground state's."}, "notes": ["The gradients are for atoms at rest. Vzz is the tensor's principal value of largest size. A coupling is the size of eQVzz/h, for the isotope's tabulated quadrupole moment Q (Stone, IAEA, INDC(NDS)-0833, 2021). A site's number counts its element's sites in the structure's order.", "Spin–orbit coupling is left out, which can move the gradients at and beside Ir. In our tests it moved some heavy elements' by next to nothing, and Bi's in Bi₂Se₃ by over half."], "caution": "Some of these results are doubtful; see the notes after them.", "structure": {"cell": {"a": 3.829, "c": 15.369}, "sites": [["Rh", "2a", 0, 0, 0], ["Rh", "8g", 0, 0.5, 0.1203], ["Ir", "2b", 0, 0, 0.5], ["Pd", "4e", 0, 0, 0.2492]], "relaxed_in": "r²SCAN", "starting_structure": "a calculated one from the Alexandria database"}, "values": {"sites": {"Rh1": {"Vzz_1e21_V_per_m2": -0.85, "asymmetry": 0.0}, "Rh2": {"Vzz_1e21_V_per_m2": 0.08, "asymmetry": 0.19}, "Ir": {"Vzz_1e21_V_per_m2": -3.98, "asymmetry": 0.0, "Vzz_axis": "along c", "isotope": "191Ir", "quadrupole_coupling_size_MHz": 78.6, "highest_NQR_line_MHz": 39.3}, "Pd": {"Vzz_1e21_V_per_m2": 1.77, "asymmetry": 0.0, "isotope": "105Pd", "quadrupole_coupling_size_MHz": 28.3, "highest_NQR_line_MHz": 8.49}}}, "ground_state": {"method": "r²SCAN", "program": "our DFT code", "energy_above_hull_meV_per_atom": 44, "magnetic_order": "none"}, "notes_on_the_results": {"notes": ["By Löwdin's projections in our DFT code, Ir's d orbitals hold 7.78 electrons, and dxy + dx²−y² − (dxz + dyz)/2 − dz² is −0.01, with z along the axis of Vzz. These counts move charge from anions to cations, so they compare only between sites with like neighbours, and to about 0.03 electron. A positive imbalance makes Vzz more positive, but uneven p orbitals, which aren't counted, often outweigh it.", "The gradient at Pd is what is left of large parts that cancel. In our repeats of gradients over 0.3 × 10²¹ V/m² that passed our other checks, our DFT code's and VASP's sizes differed by over a quarter at 3 of 36 sites of Pd.", "The gradient at Ir is less sure than the known error says.", "At Rh1, Rh2 and Pd, a coarser mesh of k-points may change the gradient by up to a quarter, or by 0.04 × 10²¹ V/m² where it is small."]}, "run_times": {"this_property": ["Our DFT code, r²SCAN single point with electric field gradients (8 atoms, 3,888 k-points): 90 s on 4 vCPUs (Intel Xeon).", "Our DFT code, r²SCAN single point with electric field gradients on a coarser k-mesh as a check (8 atoms, 1,728 k-points): 21 s on 4 vCPUs (Intel Xeon).", "Our DFT code, r²SCAN single point (8 atoms, 800 k-points): 23 s on 4 vCPUs (AMD EPYC).", "Together these used 8.9 vCPU-minutes."]}}